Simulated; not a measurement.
{"formula": "CsK3Tl2Cl6", "space_group": "C2/m", "property": "Bader charges", "method": {"name": "r²SCAN+rVV10, with Bader's analysis of the density", "program": "our DFT code", "known_error": "In our tests on over 100 crystals, our DFT code's and VASP's mean charges of an element differed by 0.01 e in the median, and by about 0.3 e at most, in perchlorates, where our DFT code's match a calculation with all the electrons."}, "notes": ["A Bader charge is not an oxidation state: in a salt it's usually smaller, and in an alloy it also counts how the atoms share the space.", "Our own script averages the atoms' charges, and gives any maximum of the density on a bond between two like atoms of a non-metal or metalloid to those atoms.", "The values leave out spin–orbit coupling.", "The remaining notes are on the crystal's structure and ground state.", "Without spin–orbit coupling, the gap in r²SCAN+rVV10 of a halide of Tl or Pb is typically about 10% too narrow.", "With spin–orbit coupling a gap in r²SCAN+rVV10 is usually too narrow, so it needn't be nearer the real one than the gap without."], "values": {"mean_charges_e": {"Cs": 0.84, "K": 0.85, "Tl": 0.73, "Cl": -0.81}, "mean_basin_volumes_Å3": {"Cs": 37.4, "K": 21.5, "Tl": 33.5, "Cl": 37.0}}, "structure": {"cell": {"a": 19.821, "b": 4.481, "c": 9.128, "beta": 104.73}, "sites": [["Cs", "2a", 0, 0, 0], ["K", "2c", 0, 0, 0.5], ["K", "4i", 0.3337, 0, 0.1712], ["Tl", "4i", 0.3317, 0, 0.6661], ["Cl", "4i", 0.1663, 0, 0.585], ["Cl", "4i", 0.1745, 0, 0.0791], ["Cl", "4i", 0.4972, 0, 0.2717]], "relaxed_in": "r²SCAN+rVV10", "starting_structure": "a calculated one from the Alexandria database"}, "ground_state": {"method": "r²SCAN+rVV10", "program": "our DFT code", "energy_above_hull_meV_per_atom": 29, "magnetic_order": "none"}, "run_times": {"this_property": ["Our DFT code, r²SCAN+rVV10 single point with Bader charges (12 atoms, 108 k-points): 11 s on 16 vCPUs (Intel Xeon)."]}}